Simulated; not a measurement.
{"formula": "ScIn(BO3)2", "space_group": "R-3", "property": "quasiparticle band gap", "method": {"name": "G₀W₀ from r²SCAN, without phonons or spin–orbit coupling, but for the values that name the coupling", "program": "dft", "known_error": "In our tests on 25 oxides such as SnO₂, CaO and LaAlO₃, G₀W₀ from r²SCAN missed 12 measured band gaps by 0.4 eV on average, either way, and lay 0.3 above 13 edges of absorption."}, "notes": ["For the gap with spin–orbit coupling, each band edge is moved as the coupling moves it in r²SCAN.", "Excitons absorb light below this gap: by some tens of meV in a covalent semiconductor, by up to several tenths of an eV in an oxide, and by 1 to 4 eV where molecular ions or separate groups, such as NO₂⁻ or VO₄³⁻, hold them.", "The DFT code gives the quasiparticle levels, and our own scripts extrapolate them in plane waves and k-points and interpolate them onto a denser mesh of k-points.", "Coordinates of k are in the reciprocal axes of the conventional cell."], "structure": {"cell": {"a": 4.804, "c": 15.387}, "sites": [["Sc", "3a", 0, 0, 0], ["In", "3b", 0, 0, 0.5], ["B", "6c", 0, 0, 0.2503], ["O", "18f", 0.0084, 0.2907, 0.7493]], "relaxed_in": "r²SCAN", "starting_structure": "a calculated one, made by putting other elements into a structure from the Materials Project or the Crystallography Open Database and relaxing it with the learned potential PET-OMat"}, "values": {"band_gap_eV": 6.8, "gap_type": "indirect", "valence_top_at": "zone-boundary point k = (0.5, 0, 0.5)", "conduction_bottom_at": "Γ", "least_direct_gap_eV": 7.12, "least_direct_gap_at": "Γ", "numerical_error_eV": 0.07, "quasiparticle_weight_at_valence_top": 0.79, "quasiparticle_weight_at_conduction_bottom": 0.84, "gap_between_the_same_states_in_r²SCAN_eV": 4.83, "gap_between_the_same_states_with_bare_exchange_eV": 14.7, "band_gap_with_spin_orbit_eV": 6.81, "least_direct_gap_with_spin_orbit_eV": 7.11}, "ground_state": {"method": "r²SCAN", "program": "dft", "energy_above_hull_meV_per_atom": 0, "band_gap_eV": 4.83, "magnetic_order": "none"}, "notes_on_the_results": {"notes": ["On 64 k-points, with the screening and the empty bands cut off at 100 eV, G₀W₀'s gap is an unconverged 6.41 eV. Extrapolating the mesh, from 32 and 64 points, changes that by 0.00 eV. Extrapolating the basis, by runs with harder PAW files and cutoffs of up to 400 eV on a coarser mesh, and by a remainder that is fitted to higher cutoffs in small cells, changes it by +0.40 eV. The numerical error is about ±0.07 eV, mostly from the basis.", "Spin–orbit coupling changes r²SCAN's gap by under 0.02 eV."]}, "run_times": {"this_property": ["G₀W₀@r²SCAN quasiparticle energies with their ground state, 5 runs (10 atoms): from 7 s (4 k-points, 266 bands, 100 eV screening cutoff) to 24 s (4×4×4 k-mesh, 266 bands, 100 eV screening cutoff) on 4 vCPUs (AMD EPYC), summing to 73 s.", "G₀W₀@r²SCAN quasiparticle energies with their ground state (10 atoms, 4 k-points, 1,899 bands, 400 eV screening cutoff): 16 s on 16 vCPUs (Intel Xeon).", "r²SCAN single point with band energies (10 atoms, 100 k-points, bands at 10 k-points): 4 s on 4 vCPUs (AMD EPYC 9R45).", "r²SCAN+SOC single point with band energies (10 atoms, 100 k-points, with a search for the band edges over many further k-points): 3 s on one H100 GPU.", "Together these used 9.4 vCPU-minutes and 3 s of an H100."]}}